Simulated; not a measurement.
{"formula": "NiRhTaO6", "space_group": "P4_2nm", "property": "dielectric response", "method": {"name": "r²SCAN+U (U = 2.4 eV on Ni) finite displacements for the vibrations and the Born charges, by forces and Berry phases, and HSE06 perturbation theory for the electronic permittivity, at 0 K, in its magnetic order", "program": "dft", "known_error": "In our tests of this method on magnetic insulators in which HSE06 gave a value, most of them with a U, the electronic permittivity was typically 5% from the measured one (12 crystals, whose mean errors reached 10%), and the static one typically 7% (15, many measured at room temperature, whose mean errors reached 21%), but no tested crystal had a moment on a 4d or 5d metal."}, "notes": ["Perturbation theory here doesn't take r²SCAN with spin, so the electronic permittivity is HSE06's, on the same structure.", "The indices and the reflectance, at normal incidence, hold well below the gap and above the vibrations, and the polarisability is by Clausius and Mossotti's relation. A single permittivity is a mean over directions, and the single index and the reflectance follow from the mean electronic permittivity. The principal indices are listed lowest first, and the birefringence is their spread.", "Tensors have x along a and y in the plane of a and b, and a Born tensor is that of the atom at its site's listed position, with a row for each direction of the field. An element's sites are numbered in the structure's order.", "The listed frequencies are harmonic, at Γ and transverse, with each degenerate set given once. Stability away from Γ wasn't calculated.", "The static permittivity is for a cell that keeps its shape, so it leaves out any part from a piezoelectric strain.", "The values leave out spin–orbit coupling.", "The remaining notes are on the crystal's structure and ground state.", "The magnetic orders were compared without spin–orbit coupling, which is strong on Rh, and can change which is lowest.", "r²SCAN+U can choose the wrong magnetic order, or give one to a crystal that really has none."], "caution": "Some of these results are doubtful; see the notes after them.", "structure": {"cell": {"a": 4.615, "c": 9.118}, "sites": [["Ni", "2a", 0, 0, 0], ["Rh", "2a", 0, 0, 0.3345], ["Ta", "2a", 0, 0, 0.6662], ["O", "4c", 0.1942, 0.1942, 0.5011], ["O", "4c", 0.1971, 0.1971, 0.1715], ["O", "4c", 0.207, 0.207, 0.8279]], "relaxed_in": "r²SCAN+U (U = 2.4 eV on Ni)", "starting_structure": "a calculated one from the Alexandria database"}, "values": {"static_permittivity": 46.5, "electronic_permittivity": 10.6, "ionic_permittivity": 35.9, "refractive_index": 3.26, "principal_refractive_indices": [3.208, 3.287, 3.287], "birefringence": 0.079, "reflectance_below_the_gap": 0.282, "electronic_polarisability_Å3_per_formula_unit": 17.7, "static_permittivity_tensor": [[49.2, 0, 0], [0, 49.2, 0], [0, 0, 41.0]], "electronic_permittivity_tensor": [[10.8, 0, 0], [0, 10.8, 0], [0, 0, 10.3]], "born_charges_e": [{"site": "Ni", "mean": 2.09, "tensor": [[2.06, -0.2, 0], [-0.2, 2.06, 0], [0, 0, 2.15]]}, {"site": "Rh", "mean": 7.4, "tensor": [[7.46, -2.57, 0], [-2.57, 7.46, 0], [0, 0, 7.29]]}, {"site": "Ta", "mean": 9.39, "tensor": [[9.13, -0.41, 0], [-0.41, 9.13, 0], [0, 0, 9.91]]}, {"site": "O1", "mean": -2.72, "tensor": [[-1.91, -0.44, -0.33], [-0.44, -1.91, -0.33], [0.18, 0.18, -4.32]]}, {"site": "O2", "mean": -3.35, "tensor": [[-3.57, -1.71, 0.42], [-1.71, -3.57, 0.42], [1.3, 1.3, -2.91]]}, {"site": "O3", "mean": -3.37, "tensor": [[-3.84, -2.47, -1.77], [-2.47, -3.84, -1.77], [-0.8, -0.8, -2.44]]}], "infrared_active_frequencies_cm-1": [67, 163, 166, 178, 229, 254, 282, 293, 319, 327, 426, 426, 444, 465, 473, 539, 544, 582, 620, 629, 631, 811], "permittivity_that_each_adds": [6.15, 3.48, 6.19, 4.89, 0.25, 1.37, 0.15, 1.11, 0.37, 3.55, 0.04, 3.08, 0.0, 0.33, 0.29, 0.32, 2.65, 1.4, 0.0, 0.02, 0.19, 0.03], "other_optical_frequencies_cm-1": [123, 133, 202, 209, 266, 270, 339, 395, 409, 461, 493, 583, 620, 660, 819], "highest_polar_longitudinal_frequency_cm-1": 819}, "ground_state": {"method": "r²SCAN+U", "program": "dft", "energy_above_hull_meV_per_atom": 77, "magnetic_order": "antiferromagnetic"}, "notes_on_the_results": {"notes": ["Of the 35.9 that the ions add to the mean permittivity, 6.19 comes from the vibration at 166 cm⁻¹ (kinetic energy 57% Ta, 21% O and 14% Rh), 6.15 from that at 67 cm⁻¹ (80% Ta and 13% Rh) and 4.89 from that at 178 cm⁻¹ (31% Ni, 31% Ta, 20% Rh and 17% O). The polar vibrations' mean frequency, weighted by what each adds and taken over inverse squares, is 134 cm⁻¹.", "The lowest optical vibration's kinetic energy is 80% Ta and 13% Rh, and the highest one's 98% O.", "Where the gap without exact exchange is narrow or closed, as it is here, HSE06's electronic permittivity can be far off.", "Whether it has a gap depends on its magnetic state, since it is a metal in at least one other that was tried.", "For comparison, the crystal was relaxed again and calculated wholly in PBEsol, with a U of 6.2 eV on Ni and 3.5 eV on Rh. Its volume there is 0.2% larger. Its gap on the k-mesh is then 0.36 eV. That gives a mean electronic permittivity of 20.03 and a static one of 51.4, with the lowest vibration at 72 cm⁻¹. That relaxation, and any run in PBEsol with phonons or Berry phases, count in this record's times, but not in its values.", "The remaining notes are on the crystal's structure and ground state.", "The crystal has moments on Rh, which has no U, and in our tests on such compounds the gap in r²SCAN+U was typically a third of HSE06's."]}, "run_times": {"this_property": ["r²SCAN+U finite-difference Γ-point phonons with their ground state (36 atoms, 100 k-points, spin-polarised): 47 min on 16 vCPUs (Intel Xeon).", "r²SCAN+U single point with Berry-phase polarisation, 22 runs (36 atoms, 6×6×6 k-mesh, spin-polarised): 54 s to 5.7 min each on 16 vCPUs, summing to 61 min.", "HSE06 single point (36 atoms, 32 k-points, spin-polarised): 5.4 min on 16 vCPUs (AMD EPYC).", "HSE06 DFPT permittivity and Born charges with their ground state (36 atoms, 32 k-points, further k-points of its own for the field's response, spin-polarised): 22 min on 32 vCPUs (Intel Xeon).", "PBEsol+U single point, 6 runs (36 atoms, 32 k-points, spin-polarised): 25 to 49 s each on 4 vCPUs (AMD EPYC), summing to 3.6 min.", "PBEsol+U single point, 2 runs (36 atoms, spin-polarised): 21 s (128 k-points) and 22 s (100 k-points) on 16 vCPUs (AMD EPYC).", "PBEsol+U search for the lowest filling of the orbitals (36 atoms, 9 k-points, spin-polarised, light settings): 60 s on 4 vCPUs (AMD EPYC).", "PBEsol+U relaxation (36 atoms, 75 k-points, spin-polarised, 8 steps): 37 s on 16 vCPUs (AMD EPYC).", "PBEsol+U single point with band energies, 2 runs (36 atoms, 100 k-points, spin-polarised): 42 s (bands at 9 k-points) and 43 s (bands at 39 k-points) on 16 vCPUs.", "PBEsol+U DFPT Γ-point phonons, permittivity and Born charges with their ground state (36 atoms, 100 k-points, further k-points of its own for the field's response, spin-polarised): 7.8 min on 16 vCPUs (AMD EPYC).", "Together these used 45 vCPU-hours."]}}